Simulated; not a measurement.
{"formula": "Mg12Au2Ga5", "space_group": "C2/m", "property": "Bader charges", "method": {"name": "r²SCAN, with Bader's analysis of the density", "program": "our DFT code", "known_error": "In our tests on over 100 crystals, our DFT code's and VASP's mean charges of an element differed by 0.01 e in the median, and by about 0.3 e at most, in perchlorates, where our DFT code's match a calculation with all the electrons."}, "notes": ["Sites are numbered by element in the order of the structure's list, and are given only where an element's atoms differ by 0.05 e or more.", "A Bader charge is not an oxidation state: in a salt it's usually smaller, and in an alloy it also counts how the atoms share the space.", "Our own script averages the atoms' charges, and gives any maximum of the density on a bond between two like atoms of a non-metal or metalloid to those atoms.", "Electrons between the atoms, as in an electride, count as an atom's unless the density has a maximum there.", "The values leave out spin–orbit coupling."], "structure": {"cell": {"a": 11.528, "b": 9.004, "c": 7.312, "beta": 96.95}, "sites": [["Mg", "4i", 0.1115, 0, 0.1275], ["Mg", "4i", 0.4219, 0, 0.2713], ["Mg", "8j", 0.1107, 0.2723, 0.3761], ["Mg", "8j", 0.1441, 0.1719, 0.7784], ["Au", "4g", 0, 0.2859, 0], ["Ga", "2c", 0, 0, 0.5], ["Ga", "4i", 0.2353, 0, 0.4863], ["Ga", "4i", 0.3372, 0, 0.8934]], "relaxed_in": "r²SCAN", "starting_structure": "a calculated one from the Alexandria database"}, "values": {"mean_charges_e": {"Mg": 1.4, "Au": -3.5, "Ga": -1.95}, "charges_of_unlike_sites_e": {"Mg1": 1.44, "Mg2": 1.28, "Mg3": 1.41, "Mg4": 1.42, "Ga1": -2.39, "Ga2": -2.37, "Ga3": -1.31}, "mean_basin_volumes_Å3": {"Mg": 8.4, "Au": 48.0, "Ga": 36.0}}, "ground_state": {"method": "r²SCAN", "program": "our DFT code", "energy_above_hull_meV_per_atom": 84, "magnetic_order": "none"}, "run_times": {"this_property": ["Our DFT code, r²SCAN single point with Bader charges (19 atoms, 288 k-points): 56 s on 16 vCPUs (Intel Xeon)."]}}